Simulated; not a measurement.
{"formula": "Cs2U2W2O13", "space_group": "P-1", "property": "band gap", "method": {"name": "HSE06, without phonons or spin–orbit coupling, but for the values that name the coupling", "program": "dft", "known_error": ""}, "notes": ["The change that spin–orbit coupling makes to the gap is from HSE06 made self-consistent with it.", "HSE06's band edges weren't searched for again with the coupling, so its gap with that may really be narrower.", "Coordinates of k are in the reciprocal axes of the conventional cell."], "caution": "The crystal's structure or ground state is in some doubt; see the notes after the results.", "values": {"band_gap_eV": 3.94, "gap_type": "direct", "valence_top_at": "zone-boundary point k = (0.5, 0, 0)", "conduction_bottom_at": "zone-boundary point k = (0.5, 0, 0)", "least_direct_gap_eV": 3.94, "band_gap_with_spin_orbit_eV": 3.7, "gap_type_with_spin_orbit": "indirect", "least_direct_gap_with_spin_orbit_eV": 3.74}, "structure": {"cell": {"a": 7.773, "b": 9.614, "c": 10.308, "alpha": 90.79, "beta": 94.33, "gamma": 109}, "sites": [["Cs", "2i", 0.0831, 0.377, 0.3187], ["Cs", "2i", 0.0922, 0.876, 0.1433], ["U", "2i", 0.4904, 0.6864, 0.9281], ["U", "2i", 0.502, 0.8142, 0.5741], ["W", "2i", 0.355, 0.4009, 0.7042], ["W", "2i", 0.3643, 0.0309, 0.7856], ["O", "2i", 0.1322, 0.3972, 0.666], ["O", "2i", 0.1503, 0.9229, 0.8286], ["O", "2i", 0.246, 0.62, 0.9277], ["O", "2i", 0.2605, 0.7399, 0.5303], ["O", "2i", 0.2563, 0.1161, 0.3814], ["O", "2i", 0.2641, 0.2411, 0.0727], ["O", "2i", 0.2859, 0.1951, 0.7454], ["O", "2i", 0.4456, 0.0438, 0.6143], ["O", "2i", 0.4674, 0.8731, 0.7915], ["O", "2i", 0.4609, 0.4324, 0.8807], ["O", "2i", 0.4612, 0.3629, 0.5655], ["O", "2i", 0.4724, 0.6097, 0.7048], ["O", "2i", 0.4858, 0.8668, 0.0791]], "relaxed_in": "r²SCAN", "starting_structure": "a measured one from the Crystallography Open Database"}, "ground_state": {"method": "r²SCAN", "program": "dft", "energy_above_hull_meV_per_atom": 0, "band_gap_eV": 2.48, "band_gap_with_spin_orbit_eV": 2.08, "magnetic_order": "none"}, "notes_on_the_results": {"notes": ["The valence bands are as high at the zone-boundary point k = (0, 0.5, −0.5), to within 0.01 eV.", "A uranyl group also absorbs light from about 2.5 eV (Skrodzki et al., 2018, Sci. Rep. 8, 11629), by an excitation within the group, which a band gap leaves out.", "The remaining notes are on the crystal's structure and ground state.", "The ground state's band edges weren't searched for again with spin–orbit coupling, so its gap with that may be too wide."]}, "run_times": {"this_property": ["HSE06 single point with band energies, 2 runs (38 atoms): 3.6 min (8 k-points, bands at 1 k-point) and 7.9 min (12 k-points, bands at 7 k-points) on 32 vCPUs (AMD EPYC).", "HSE06+SOC single point with band energies (38 atoms, 8 k-points, bands at 1 k-point): 2.3 h on 8 vCPUs (AMD EPYC).", "Together these used 24 vCPU-hours."]}}